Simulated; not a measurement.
{"formula": "SrRh2Sb", "space_group": "R-3m", "property": "electric field gradients and quadrupole couplings", "method": {"name": "r²SCAN", "program": "dft", "known_error": "In our tests on 74 crystals, 83 quadrupole couplings of various elements lay typically 10% from the measured ones, and within 25% four times in five, though small ones can be far off."}, "notes": ["The gradients are for atoms at rest. Vzz is the tensor's principal value of largest size. A coupling is the size of eQVzz/h, for the isotope's tabulated quadrupole moment Q (Stone, IAEA, INDC(NDS)-0833, 2021).", "Spin–orbit coupling is left out, which can move the gradients at and beside Sb. In our tests it moved some heavy elements' by next to nothing, and Bi's in Bi₂Se₃ by over half."], "caution": "Some of these results are doubtful; see the notes after them.", "values": {"sites": {"Sr": {"Vzz_1e21_V_per_m2": -9.52, "asymmetry": 0.0, "isotope": "87Sr", "quadrupole_coupling_size_MHz": 70.2, "highest_NQR_line_MHz": 11.7}, "Rh": {"Vzz_1e21_V_per_m2": 5.04, "asymmetry": 0.0}, "Sb": {"Vzz_1e21_V_per_m2": 12.4, "asymmetry": 0.0, "Vzz_axis": "along c", "isotope": "121Sb", "quadrupole_coupling_size_MHz": 163, "highest_NQR_line_MHz": 48.9}}}, "structure": {"cell": {"a": 4.497, "c": 15.854}, "sites": [["Sr", "3a", 0, 0, 0], ["Rh", "6c", 0, 0, 0.1954], ["Sb", "3b", 0, 0, 0.5]], "relaxed_in": "r²SCAN", "starting_structure": "a calculated one from the Alexandria database"}, "ground_state": {"method": "r²SCAN", "program": "dft", "energy_above_hull_meV_per_atom": 53, "magnetic_order": "none"}, "notes_on_the_results": {"notes": ["By Löwdin's projections, Sb's p orbital along the axis of Vzz holds 1.18 electrons, and the two across it 1.14 each on average. These counts move charge from anions to cations, so they compare only between sites with like neighbours, and to about 0.03 electron. In our tests an imbalance of under 0.2 electron followed the gradient poorly.", "At Sr and Rh, a coarser mesh of k-points may change the gradient by up to a quarter, or by 0.04 × 10²¹ V/m² where it is small."]}, "run_times": {"this_property": ["r²SCAN single point with electric field gradients, 2 runs (4 atoms): 19 s (5,324 k-points) and 42 s (12,800 k-points) on 16 vCPUs (Intel Xeon).", "r²SCAN single point (4 atoms, 2,560 k-points): 40 s on 4 vCPUs (Intel Xeon).", "Together these used 19 vCPU-minutes."]}}